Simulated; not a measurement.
{"formula": "Cs6Ti2O7", "space_group": "P2_1/c", "property": "Bader charges", "method": {"name": "r²SCAN, with Bader's analysis of the density", "program": "our DFT code", "known_error": "In our tests on over 100 crystals, our DFT code's and VASP's mean charges of an element differed by 0.01 e in the median, and by about 0.3 e at most, in perchlorates, where our DFT code's match a calculation with all the electrons."}, "notes": ["A Bader charge is not an oxidation state: in a salt it's usually smaller, and in an alloy it also counts how the atoms share the space.", "Our own script averages the atoms' charges, and gives any maximum of the density on a bond between two like atoms of a non-metal or metalloid to those atoms.", "The remaining notes are on the crystal's structure and ground state.", "In a wide-gap oxide of Ti, V, Nb, Ta, Mo or W, the gap in r²SCAN is typically 0 to 15% below the measured edge of absorption, by our tests."], "structure": {"cell": {"a": 7.216, "b": 9.995, "c": 12.192, "beta": 124.39}, "sites": [["Cs", "4e", 0.1018, 0.2153, 0.2217], ["Cs", "4e", 0.2963, 0.5257, 0.0494], ["Cs", "4e", 0.4637, 0.1495, 0.0814], ["Ti", "4e", 0.176, 0.6349, 0.6271], ["O", "2a", 0, 0, 0], ["O", "4e", 0.0065, 0.7155, 0.0734], ["O", "4e", 0.2415, 0.5866, 0.7878], ["O", "4e", 0.4299, 0.6627, 0.6335]], "relaxed_in": "r²SCAN", "starting_structure": "a calculated one from the Materials Project"}, "values": {"mean_charges_e": {"Cs": 0.83, "Ti": 2.15, "O": -1.32}, "mean_basin_volumes_Å3": {"Cs": 34.9, "Ti": 8.4, "O": 18.9}}, "ground_state": {"method": "r²SCAN", "program": "our DFT code", "energy_above_hull_meV_per_atom": 0, "magnetic_order": "none"}, "run_times": {"this_property": ["Our DFT code, r²SCAN single point with Bader charges (30 atoms, 54 k-points): 36 s on 16 vCPUs (Intel Xeon)."]}}